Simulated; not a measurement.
{"formula": "RbNaMgP2O7", "space_group": "Cmc2_1", "property": "band gap under pressure", "method": {"name": "r²SCAN, from cells of slightly less and more volume with the shape and atoms relaxed, at 0 K", "program": "dft", "known_error": "In our tests of r²SCAN on nine mostly stiff crystals without moments, the gap's dE/d ln V was on average 1.0 eV from the measured one and its dE/dP 7 meV per GPa, though a soft crystal's error per GPa can be many times that."}, "notes": ["The remaining notes are on the crystal's structure and ground state.", "A real form can lie above another if it is made at high pressure or temperature. DFT can also misrank two forms, as r²SCAN puts rutile above anatase, and hcp Co above bcc.", "The gap in r²SCAN is typically 20 to 30% too narrow, by our tests."], "caution": "Some of these results are doubtful; see the notes after them.", "structure": {"cell": {"a": 5.263, "b": 14.444, "c": 9.746}, "sites": [["Rb", "4a", 0, 0.1011, 0], ["Na", "4a", 0, 0.3611, 0.1942], ["Mg", "4a", 0, 0.1874, 0.4302], ["P", "4a", 0, 0.285, 0.7369], ["P", "4a", 0, 0.4445, 0.9092], ["O", "4a", 0, 0.2725, 0.5835], ["O", "4a", 0, 0.3963, 0.7566], ["O", "4a", 0, 0.4538, 0.38], ["O", "8b", 0.2369, 0.409, 0.9828], ["O", "8b", 0.2404, 0.2489, 0.8049]], "relaxed_in": "r²SCAN", "starting_structure": "a calculated one from the Materials Cloud three-dimensional crystals database, as copied in the data set Massive Atomic Diversity"}, "values": {"gap_slope_with_pressure_meV_per_GPa": 70.9, "gap_slope_with_log_volume_eV": -2.57, "least_direct_gap_slope_with_log_volume_eV": -2.79, "hydrostatic_bulk_modulus_GPa": 36.3}, "ground_state": {"method": "r²SCAN", "program": "dft", "energy_above_hull_meV_per_atom": 6, "band_gap_eV": 4.87, "magnetic_order": "none"}, "notes_on_the_results": {"notes": ["With 2% less and more volume (steps of 0.02 in ln V), and the shape and atoms relaxed, the pressure changes by +0.77 and −0.68 GPa, which is a bulk modulus of 36.3 GPa. Each 1% of volume changes a by 0.15%, b by 0.51% and c by 0.34%.", "The r²SCAN gap changes by +52 meV when squeezed and by −51 meV when stretched, so dE/d ln V is −2.57 eV and dE/dP is 70.9 meV per GPa.", "The least direct gap changes by +56 meV when squeezed and by −55 meV when stretched, so its dE/d ln V is −2.79 eV and its dE/dP is 76.8 meV per GPa.", "Its elastic constants didn't settle whether the structure is mechanically stable, and these results are for it with its symmetry kept.", "The remaining notes are on the crystal's structure and ground state.", "The crystal lies 6 meV per atom above another structure of this formula, a measured one (COD 4127085) in space group Pna2_1."]}, "run_times": {"this_property": ["r²SCAN relaxation in a fixed cell, 6 runs (24 atoms, 120 k-points): from 23 s (2 steps) to 44 s (6 steps) on 16 vCPUs (AMD EPYC), summing to 3.3 min.", "r²SCAN single point with band energies, 3 runs (24 atoms, 45 k-points, bands at 17 k-points): 11 to 12 s each on 16 vCPUs (AMD EPYC), summing to 35 s.", "Together these used 63 vCPU-minutes."]}}